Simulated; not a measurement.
{"formula": "Ce3ZnS6", "space_group": "Cmc2_1", "property": "plasma frequency and Fermi velocity", "method": {"name": "r²SCAN", "program": "The DFT code and BoltzTraP2 26.3.1", "known_error": "In our tests on 28 metals, its plasma frequencies missed the measured ones by 13% in the median and were mostly too high, most of all in the magnets Fe and FeSn, at 1.7 and 2.6 times the measured."}, "notes": ["BoltzTraP2 interpolated the bands from 200 irreducible k-points. The sums over the Fermi surface are at 300 K, without spin–orbit coupling. The plasma frequency is Drude's, unscreened. All electrons are taken to have one mean free path λ, which isn't calculated. Correlations that make electrons heavier are left out.", "These are the figures of the magnetic order that is given, and can change much with that order.", "Where Ce's 4f states lie at the Fermi level, their correlation can make the real velocity and plasma frequency far lower.", "The remaining notes are on the crystal's structure and ground state.", "r²SCAN leaves the 4f electron of trivalent Ce at the Fermi level, which can make an insulator a metal. A partly filled 4f shell has several states in r²SCAN, and a calculation can end in one that is up to 0.1 eV per atom above the lowest.", "r²SCAN can give a metal moments that are too large, or that the real one lacks, and can choose the wrong order."], "caution": "Some of these results are doubtful; see the notes after them.", "structure": {"cell": {"a": 10.953, "b": 13.529, "c": 6.589}, "sites": [["Ce", "4a", 0, 0.1067, 0], ["Ce", "8b", 0.1825, 0.3963, 0.0783], ["Zn", "4a", 0, 0.3032, 0.6196], ["S", "4a", 0, 0.2797, 0.2701], ["S", "4a", 0, 0.4618, 0.7695], ["S", "8b", 0.1604, 0.0253, 0.2891], ["S", "8b", 0.1654, 0.2334, 0.7976]], "relaxed_in": "r²SCAN", "starting_structure": "a calculated one from the Alexandria database"}, "values": {"plasma_frequency_eV": 0.2, "rms_fermi_velocity_1e5_m_per_s": 0.14, "resistivity_times_mean_free_path_1e-16_ohm_m2": 185, "lowest_plasma_frequency_eV": 0.07, "highest_plasma_frequency_eV": 0.27, "resistivity_times_mean_free_path_along_best_axis_1e-16_ohm_m2": 119, "resistivity_times_mean_free_path_along_worst_axis_1e-16_ohm_m2": 928, "spin_polarisation_of_current_percent": 100}, "ground_state": {"method": "r²SCAN", "program": "dft", "energy_above_hull_meV_per_atom": 31, "magnetic_order": "ferromagnetic", "kind_of_order_is_decided_in_this_method": false}, "notes_on_the_results": {"notes": ["The plasma frequency is 0.27 eV along c, 0.22 along a and 0.07 along b, with a root mean square of 0.20.", "The resistivity times λ is 119 × 10⁻¹⁶ Ω m² along c, 148 along a and 928 along b, with a harmonic mean of 185.", "The mean plasma frequency is 0.20 eV for the majority spin and 0.00 eV for the minority spin, which add in squares. In these sums the two spins have 2.04 and 0.00 states per eV and atom. With one relaxation time, the current's spin polarisation is 100%, in favour of the majority spin.", "A plasma frequency under 0.2 eV may be mostly the k-mesh's noise.", "The remaining notes are on the crystal's structure and ground state.", "The magnetic order is undecided, since the lowest states are too close to rank with confidence."]}, "run_times": {"this_property": ["r²SCAN single point with band energies, 5 runs (20 atoms, 192 k-points, spin-polarised): from 2.2 min (bands at 39 k-points) to 7.2 min (bands at 320 k-points) on 16 vCPUs (Intel Xeon), summing to 24 min.", "BoltzTraP2, band interpolation and Boltzmann transport, 3 runs (20 atoms, 6 bands): from 2 s (39 irreducible k-points) to 2 s (200 irreducible k-points) on 4 vCPUs, summing to 6 s.", "Together these used 6.3 vCPU-hours."]}}